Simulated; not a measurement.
{"formula": "CaAsP", "space_group": "Pm", "property": "relaxed structure and formation energy", "method": {"name": "r²SCAN", "program": "dft", "known_error": "On compounds other than oxides and halides in our tests, it missed measured formation enthalpies by 0.06 eV per atom and volumes by 1.6% on average. Its competing phases and elements may have used any of our builds. Put on one zero, their energies agreed within 0.13 meV per atom in nine of ten, but about one magnetic run in fifty ended in another state."}, "notes": ["A learned potential took the relaxation's first steps, and DFT finished it. No distortion of lower symmetry was looked for, except any that an order of spins or orbitals brings, so the crystal may be unstable against one.", "The hull is built from a list of measured and predicted phases of these elements, in the same method. Most of those were relaxed by a learned potential and then loosely by DFT, which in a few left the potential's cell as it was.", "A label such as Ca1 counts that element's sites, in the structure's order.", "The formation energy is relative to fcc Ca, black As (not its usual form) and black P (measured enthalpies usually start from red P or else from white P, which lies higher).", "Our list of phases has no other structure of this formula, so none was compared."], "caution": "Some of these results are doubtful; see the notes after them.", "structure": {"cell": {"a": 4.366, "b": 3.615, "c": 8.352, "beta": 97.71}, "sites": [["Ca", "1a", 0, 0, 0], ["Ca", "1b", 0.2313, 0.5, 0.4538], ["As", "1a", 0.4496, 0, 0.7461], ["As", "1b", 0.5493, 0.5, 0.137], ["P", "1a", 0.6885, 0, 0.3229], ["P", "1b", 0.7885, 0.5, 0.7093]], "relaxed_in": "r²SCAN", "before_relaxation": {"source": "a calculated one from the Alexandria database", "space_group": "Pm", "cell": {"a": 4.373, "b": 3.659, "c": 8.318, "beta": 98.12}, "sites": [["Ca", "1a", 0, 0, 0], ["Ca", "1b", 0.2228, 0.5, 0.4467], ["As", "1a", 0.4452, 0, 0.7436], ["As", "1b", 0.5473, 0.5, 0.1305], ["P", "1a", 0.682, 0, 0.321], ["P", "1b", 0.785, 0.5, 0.704]]}}, "values": {"formation_energy_eV_per_atom": -0.837, "energy_above_hull_meV_per_atom": 84, "cohesive_energy_eV_per_atom": 3.62, "band_gap_eV": 0.0, "states_at_fermi_level_per_eV_per_atom": 0.011, "unenhanced_sommerfeld_coefficient_mJ_per_K2_per_mol_of_atoms": 0.03, "density_g_per_cm3": 3.71, "volume_Å3_per_atom": 21.77, "magnetic_order": "none", "dimensions_of_bonding": 3, "is_polar": true, "nearest_neighbours_Å": {"As–P": 2.38, "Ca–As": 2.98, "Ca–P": 3.01}, "neighbours": {"Ca1": "6 As at 2.98 to 3.10 Å and 3 P (2 at 3.07 and 1 at 3.18 Å) [1 more P at 3.76 Å]", "Ca2": "6 P (3 at 3.01, 2 at 3.06 and 1 at 3.07 Å) and 3 As (2 at 3.08 and 1 at 3.15 Å) [1 more As at 3.71 Å]", "As1": "2 P at 2.38 Å (99° apart) and 4 Ca (1 at 2.98 and 3 at 3.08 Å)", "As2": "2 P at 2.41 Å (97° apart) and 5 Ca (2 at 3.01, 2 at 3.10 and 1 at 3.15 Å)", "P1": "2 As at 2.41 Å (97° apart) and 5 Ca (2 at 3.01, 2 at 3.06 and 1 at 3.18 Å)", "P2": "2 As at 2.38 Å (99° apart) and 4 Ca (1 at 3.01 and 3 at 3.07 Å)"}, "shortest_distances_of_other_pairs_Å": {"Ca–Ca": 3.62}, "lowest_mixture_of_other_formulas": [{"formula": "Ca5P8", "space_group": "C2/m", "share_of_atoms": 0.542, "formation_energy_eV_per_atom": -1.081, "structure_is_from": "the Materials Project"}, {"formula": "CaAs3", "space_group": "P-1", "share_of_atoms": 0.417, "formation_energy_eV_per_atom": -0.675, "structure_is_from": "the Materials Project"}, {"formula": "CaAs", "space_group": "P-62m", "share_of_atoms": 0.042, "formation_energy_eV_per_atom": -1.288, "structure_is_from": "the Materials Project"}], "energy_above_that_mixture_meV_per_atom": 84}, "notes_on_the_results": {"notes": ["The states at the Fermi level are averaged over about 0.1 eV. The mesh of k-points doesn't resolve so few, so they and the Sommerfeld coefficient are only rough.", "Through its 3 P, Ca1 shares corners with 10 Ca (Ca–P–Ca 72 to 134°). Through its 6 P, Ca2 shares faces with 2 Ca, edges with 2 Ca, and corners with 12 Ca (Ca–P–Ca 85 to 138°). That count leaves out As.", "No moments survive from a start with parallel spins.", "It has no gap, as the valence and conduction bands overlap, by at least 0.06 eV.", "Its bands, in r²SCAN, touch or overlap only slightly, and that functional can close a real gap."]}, "run_times": {"relaxation_and_ground_state": ["The learned potential PET-MAD, first guess at the structure, which DFT may not use (6 atoms): 12 s on 4 vCPUs (Intel Xeon).", "r²SCAN single point, 4 runs (6 atoms): from 9 s (105 k-points, light settings) to 20 s (64 k-points, spin-polarised) on 4 vCPUs (Intel Xeon), summing to 61 s.", "r²SCAN relaxation (6 atoms, 320 k-points, 7 steps): 23 s on 16 vCPUs (Intel Xeon).", "r²SCAN single point with band energies, 2 runs (6 atoms, 180 k-points): 13 s (bands at 272 k-points) and 54 s (bands at 1,597 k-points) on 16 vCPUs (Intel Xeon).", "r²SCAN single point with band energies, 2 runs (6 atoms, 180 k-points): 16 s (bands at 25 k-points) and 18 s (bands at 23 k-points) on 4 vCPUs (Intel Xeon).", "Together these used 31 vCPU-minutes."]}}